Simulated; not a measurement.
{"formula": "MnCu3", "space_group": "Pmmn", "property": "relaxed structure and formation energy", "method": {"name": "r²SCAN", "program": "dft", "known_error": "On magnetic metals in our tests, it missed measured formation enthalpies by 0.08 eV per atom and volumes by 2% on average. Its competing phases and elements may have used one too. Put on one zero, their energies agreed within 0.13 meV per atom in nine of ten, but about one magnetic run in fifty ended in another state."}, "notes": ["A learned potential took the relaxation's first steps, and DFT finished it. No distortion of lower symmetry was looked for, except any that an order of spins or orbitals brings, so the crystal may be unstable against one.", "The hull is built from a list of measured and predicted phases of these elements, in the same method. Most of those were relaxed by a learned potential and then loosely by DFT, which in a few left the potential's cell as it was.", "In our tests the cohesive energies of 22 transition metals missed by 0.4 eV per atom on average, and a compound carries its elements' errors in proportion.", "The states at the Fermi level are averaged over about 0.1 eV.", "A label such as Cu1 counts that element's sites, in the structure's order.", "The formation energy is relative to antiferromagnetic δ-Mn (lower in r²SCAN than its usual form) and fcc Cu.", "r²SCAN can give a metal moments that are too large, or that the real one lacks, and can choose the wrong order."], "values": {"formation_energy_eV_per_atom": -0.029, "energy_above_hull_meV_per_atom": 16, "cohesive_energy_eV_per_atom": 3.76, "band_gap_eV": 0.0, "states_at_fermi_level_per_eV_per_atom": 0.34, "unenhanced_sommerfeld_coefficient_mJ_per_K2_per_mol_of_atoms": 0.81, "density_g_per_cm3": 8.33, "volume_Å3_per_atom": 12.24, "magnetic_order": "ferromagnetic", "kind_of_order_is_decided_in_this_method": true, "net_moment_μB_per_formula_unit": 4.06, "dimensions_of_bonding": 3, "is_polar": false, "nearest_neighbours_Å": {"Cu–Cu": 2.54, "Mn–Cu": 2.56}, "neighbours": {"Mn": "12 Cu (2 at 2.56, 4 at 2.58 and 6 at 2.61 Å) [anticuboctahedron]", "Cu1": "8 Cu (2 at 2.54, 4 at 2.60 and 2 at 2.63 Å) and 4 Mn (2 at 2.56 and 2 at 2.58 Å) [anticuboctahedron]", "Cu2": "8 Cu at 2.54 to 2.63 Å and 4 Mn (1 at 2.58 and 3 at 2.61 Å) [anticuboctahedron]"}, "shortest_distances_of_other_pairs_Å": {"Mn–Mn": 3.61}, "lowest_mixture_of_other_formulas": [{"formula": "MnCu4", "space_group": "I4/m", "share_of_atoms": 0.893, "formation_energy_eV_per_atom": -0.036, "structure_is_by_analogy": true}, {"formula": "Mn2Cu", "space_group": "I4/mmm", "share_of_atoms": 0.107, "formation_energy_eV_per_atom": -0.118, "structure_is_from": "our own calculations"}], "energy_above_that_mixture_meV_per_atom": 16}, "structure": {"origin_choice": 2, "cell": {"a": 4.243, "b": 5.128, "c": 4.502}, "sites": [["Mn", "2a", 0.25, 0.25, 0.1546], ["Cu", "2b", 0.25, 0.75, 0.1704], ["Cu", "4e", 0.25, 0.5017, 0.6588]], "relaxed_in": "r²SCAN", "before_relaxation": {"source": "a calculated one from the Alexandria database", "space_group": "Pmmn", "origin_choice": 2, "cell": {"a": 4.276, "b": 5.185, "c": 4.501}, "sites": [["Mn", "2a", 0.25, 0.25, 0.1559], ["Cu", "2b", 0.25, 0.75, 0.1665], ["Cu", "4e", 0.25, 0.5018, 0.6604]]}}, "notes_on_the_results": {"notes": ["Another structure of this formula, one from the Materials Project in space group P6_3/mmc, lies 20 meV per atom above the crystal."]}, "run_times": {"relaxation_and_ground_state": ["The learned potential PET-OMat, first guess at the structure, which DFT may not use (8 atoms): 10 s on 4 vCPUs (AMD EPYC).", "r²SCAN single point, 6 runs (8 atoms, spin-polarised): from 14 s (96 k-points) to 26 s (480 k-points, light settings) on 4 vCPUs (AMD EPYC), summing to 2.0 min.", "r²SCAN single point, 13 runs (spin-polarised): from 12 s (16 atoms, 252 k-points, light settings) to 91 s (32 atoms, 216 k-points) on 16 vCPUs (AMD EPYC), summing to 5.8 min.", "r²SCAN relaxation, 6 runs (spin-polarised): from 14 s (8 atoms, 360 k-points, 6 steps) to 76 s (32 atoms, 120 k-points, 4 steps) on 16 vCPUs (AMD EPYC), summing to 3.6 min.", "r²SCAN single point with band energies (8 atoms, 864 k-points, bands at 360 k-points, spin-polarised): 30 s on 16 vCPUs (AMD EPYC).", "Together these used 2.8 vCPU-hours."]}}